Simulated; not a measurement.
{"formula": "NaMgCl3", "space_group": "R-3", "property": "refractive index and optical absorption", "method": {"name": "r²SCAN by independent particles, moved to HSE06's gap, without excitons, local fields, phonons or spin–orbit coupling", "program": "dft", "known_error": "In our tests on 54 crystals with direct gaps over 1.2 eV, it missed the refractive index measured below the gap by 3% on average, while Abbe numbers were about a quarter too high, and absorption near the edge was often only half the measured."}, "notes": ["The onsets rest on HSE06's gap, which is too narrow in such halides, and leave out excitons, which lower a real edge and so take back part of that error. In our tests on five, that gap lay from 1.5 eV under the measured edge of absorption to 0.3 above it.", "The remaining notes are on the crystal's structure and ground state.", "The gap of a halide in r²SCAN is typically 25 to 35% too narrow, by our tests."], "caution": "The crystal's structure or ground state is in some doubt; see the notes after the results.", "values": {"refractive_index_at_long_wavelengths": 1.65, "electronic_permittivity": 2.71, "refractive_index_at_589_nm": 1.66, "refractive_index_at_589_nm_by_polarisation": {"across c": 1.67, "along c": 1.66}, "birefringence_at_long_wavelengths": 0.003, "birefringence_at_589_nm": 0.004, "abbe_number": 50, "onset_of_direct_absorption_at_1_per_μm_eV": 6.79, "onset_above_band_gap_eV": 0.01, "onset_of_direct_absorption_at_10_per_μm_eV": 7.48, "direct_absorption_at_589_nm_per_μm": 0, "efficiency_of_an_ideal_solar_cell_0.5_μm_thick_by_direct_absorption_percent": 0.0}, "measured": ["Measured on NaMgCl3 (phase not stated): refractive index 1.604 (at 589 nm, middle principal value).", "Measured on NaMgCl3 (phase not stated): refractive index 1.586 (at 589 nm, least principal value)."], "structure": {"cell": {"a": 6.514, "c": 18.583}, "sites": [["Na", "6c", 0, 0, 0.147], ["Mg", "6c", 0, 0, 0.3393], ["Cl", "18f", 0.0096, 0.3715, 0.9233]], "relaxed_in": "r²SCAN", "starting_structure": "a calculated one from the Materials Cloud three-dimensional crystals database, as copied in the data set Massive Atomic Diversity"}, "ground_state": {"method": "r²SCAN", "program": "dft", "energy_above_hull_meV_per_atom": 6, "magnetic_order": "none"}, "notes_on_the_results": {"notes": ["Every transition is moved up by 0.56 eV, which makes the least direct gap 6.78 eV, as in HSE06. That is also its band gap, to within 0.02 eV.", "The transition across r²SCAN's least direct gap, at Γ, is allowed: its Kane energy 2|p|²/m is 10.15 eV, as a mean over polarisations. That is summed over the 3 transitions within about 0.03 eV of the lowest.", "The polarisations' onsets lie close together: their spread, from where one reaches 1 per μm to where all do, is 0.01 eV.", "Up to 14 eV, the mean ε₂, smoothed, has a peak of 5.6 at 10.9 eV.", "The remaining notes are on the crystal's structure and ground state.", "Only estimates put some other structures of this formula higher, so one may still be lower. They rest partly on a stored DFT result in the DFT code's r²SCAN+rVV10, shifted by a fit to the scale of the DFT code's r²SCAN, and partly on structures that a learned potential relaxed, and DFT didn't."]}, "run_times": {"this_property": ["HSE06 single point with band energies (10 atoms, 25 k-points, bands at 5 k-points): 10 s on 16 vCPUs (AMD EPYC).", "r²SCAN single point with independent-particle optics, 2 runs (10 atoms, 98 k-points): 9 s (1 k-point for the optics, 28 empty bands) and 91 s (47 empty bands) on 4 vCPUs (AMD EPYC).", "Together these used 9.3 vCPU-minutes."]}}